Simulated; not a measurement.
{"formula": "Ba3AlF9", "space_group": "Pnma", "property": "orbital make-up of the electronic states", "method": {"name": "r²SCAN, with Löwdin's projections of the states", "program": "our DFT code", "known_error": "In our tests on 61 crystals, our DFT code and VASP agreed within 0.05 eV on a centre and 1 point on a share nine times in ten, but another choice of orbitals often changes a share by 10 to 60% of itself, and typically moves a centre by 0.1 eV, or by 0.3 for an early metal's d and 0.7 for a metal's p."}, "notes": ["Our DFT code projects the states on free atoms' orbitals, made orthogonal by Löwdin's method, and our own script averages over energy, so counts and shares are approximate.", "A shell's centre is the mean energy of the middle 80% of its filled states, over all its element's atoms, and its marks are the means around their 10% and 90% points. Its count includes its share of the bonds, so a formally empty shell has one too.", "What a shell has below the lowest energy that is counted, as in the 2s bands of N, O and F, is left out, so its count can be short.", "Energies are from the valence-band top, and states are counted down to −12 eV, or −17 for Ba 5p. A shell may have gaps between its marks, so its centre is a mean and needn't be a level. Weight in a distant band can pull a mark far out, and the centre too.", "The shares of the highest filled and the lowest empty state are means over any states that are degenerate with them. Those within 0.3 eV can differ, since a flatter band nearby can outweigh that state.", "The empty d shell of Ba is projected on for the shares, and not for the counts.", "The d shell of Ba is wide enough to take in part of the neighbours' states, so its weight in the filled states can be too high.", "These states are calculated without spin–orbit coupling, which would split Ba 5p.", "The remaining notes are on the crystal's structure and ground state.", "The gap of a halide in r²SCAN is typically 25 to 35% too narrow, by our tests."], "caution": "Some of these results are doubtful; see the notes after them.", "structure": {"cell": {"a": 10.072, "b": 5.543, "c": 14.835}, "sites": [["Ba", "4c", 0.053, 0.25, 0.1015], ["Ba", "4c", 0.1699, 0.25, 0.5429], ["Ba", "4c", 0.2653, 0.25, 0.8202], ["Al", "4c", 0.4788, 0.25, 0.1682], ["F", "4c", 0.1381, 0.25, 0.275], ["F", "4c", 0.3281, 0.25, 0.1011], ["F", "4c", 0.3601, 0.25, 0.6523], ["F", "8d", 0.0458, 0.0179, 0.4071], ["F", "8d", 0.0812, 0.5192, 0.7413], ["F", "8d", 0.1491, 0.0032, 0.9567]], "relaxed_in": "r²SCAN", "starting_structure": "a measured one from the Crystallography Open Database"}, "values": {"filled_shells": {"Ba 5p": {"electrons_per_atom": 5.9, "centre_eV": -8.76, "lower_mark_eV": -9.0, "upper_mark_eV": -7.4}, "Al 3p": {"electrons_per_atom": 0.5, "centre_eV": -3.51, "lower_mark_eV": -6.1, "upper_mark_eV": -2.5}, "F 2p": {"electrons_per_atom": 5.8, "centre_eV": -1.7, "lower_mark_eV": -3.7, "upper_mark_eV": -0.6}}, "shares_within_0.3_eV_of_the_valence_band_top_percent": {"F 2p": 97, "Ba 5d": 1, "the rest": 2}, "shares_within_0.3_eV_of_the_conduction_band_bottom_percent": {"Ba 5d": 5, "F 2p": 1, "the rest": 93}, "shares_of_the_highest_filled_state_percent": {"F 2p": 98, "Ba 5d": 1, "the rest": 1}, "shares_of_the_lowest_empty_state_percent": {"Ba 5d": 3, "the rest": 97}}, "ground_state": {"method": "r²SCAN", "program": "our DFT code", "energy_above_hull_meV_per_atom": 8, "magnetic_order": "none"}, "notes_on_the_results": {"notes": ["The highest energy at which Ba 5p holds most of the states is −8.44 eV, and the next band begins 3.50 eV above that.", "The rest of the states lies in shells that aren't named, such as most elements' outer s, or in no orbital, as between the atoms. At the conduction-band bottom it is so large that the named shells are a poor description. Most metals' empty p shells aren't projected on, so their neighbours' counts and shares take in part of that weight."]}, "run_times": {"this_property": ["Our DFT code, r²SCAN single point with density of states, 2 runs (52 atoms, 45 k-points, 240-point k-mesh for the density of states): 2.7 to 3.3 min each on 16 vCPUs (AMD EPYC).", "Of these, the runs added for the analysis of the shells (methods run: r²SCAN) used 43 vCPU-minutes.", "Of these, the runs added for the analysis of the band edges (methods run: r²SCAN) used 53 vCPU-minutes.", "A calculation may also rest on runs that weren't added for it."]}}